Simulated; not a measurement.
{"formula": "Lu(OH)3", "space_group": "R-3", "property": "relaxed structure and formation energy", "method": {"name": "r²SCAN", "program": "dft", "known_error": "On oxides and halides in our tests, it missed measured formation enthalpies by 0.07 eV per atom and volumes by 1% on average. Its competing phases and elements may have used any of our builds. Put on one zero, their energies agreed within 0.13 meV per atom in nine of ten, but about one magnetic run in fifty ended in another state."}, "notes": ["A learned potential took the relaxation's first steps, and DFT finished it. No distortion of lower symmetry was looked for, except any that an order of spins or orbitals brings, so the crystal may be unstable against one.", "The hull is built from a list of measured and predicted phases of these elements, in the same method. Most of those were relaxed by a learned potential and then loosely by DFT, which in a few left the potential's cell as it was.", "The formation energy leaves out zero-point energy, which matters with so much hydrogen.", "A label such as Lu1 counts that element's sites, in the structure's order.", "The formation energy is relative to hcp Lu (ferromagnetic in r²SCAN, unlike the real metal; the moments lower that metal by about 25 meV per Lu atom), O₂ molecules and H₂ molecules.", "The gap in r²SCAN is typically 20 to 30% too narrow, by our tests."], "values": {"formation_energy_eV_per_atom": -2.077, "energy_above_hull_meV_per_atom": 0, "cohesive_energy_eV_per_atom": 4.91, "band_gap_eV": 5.11, "gap_is_direct": false, "least_direct_gap_eV": 5.14, "density_g_per_cm3": 5.48, "volume_Å3_per_atom": 9.78, "magnetic_order": "none", "dimensions_of_bonding": 3, "is_polar": false, "nearest_neighbours_Å": {"O–H": 0.98, "Lu–O": 2.22}, "neighbours": {"Lu1": "6 O at 2.23 Å [LuO₆ octahedron]", "Lu2": "6 O (4 at 2.22 and 2 at 2.26 Å) [LuO₆ octahedron, angles 85 to 95°]", "O1": "1 H at 0.99 Å and 2 Lu at 2.22 and 2.23 Å (Lu–O–Lu 134°)", "O2": "1 H at 0.98 Å and 2 Lu at 2.22 and 2.26 Å (Lu–O–Lu 132°)", "H1": "1 O at 0.98 Å, facing 1 O at 1.94 Å (O–H···O 178°)", "H2": "1 O at 0.99 Å, facing 1 O at 1.76 Å (O–H···O 176°)"}, "lowest_mixture_of_other_formulas": [{"formula": "LuO(OH)", "space_group": "P2_1/m", "share_of_atoms": 0.571, "formation_energy_eV_per_atom": -2.839, "structure_is_from": "the Materials Project"}, {"formula": "H2O", "space_group": "Cmc2_1", "share_of_atoms": 0.429, "formation_energy_eV_per_atom": -1.045, "structure_is_from": "the Materials Project"}], "energy_above_that_mixture_meV_per_atom": -7}, "structure": {"cell": {"a": 11.621, "c": 7.023}, "sites": [["Lu", "3a", 0, 0, 0], ["Lu", "9e", 0.5, 0, 0], ["O", "18f", 0.0053, 0.1606, 0.1804], ["O", "18f", 0.0534, 0.2757, 0.6054], ["H", "18f", 0.0217, 0.597, 0.6468], ["H", "18f", 0.0751, 0.8806, 0.7397]], "relaxed_in": "r²SCAN", "before_relaxation": {"source": "a calculated one from the Materials Project", "space_group": "R-3", "cell": {"a": 11.49, "c": 6.943}, "sites": [["Lu", "3a", 0, 0, 0], ["Lu", "9e", 0.5, 0, 0], ["O", "18f", 0.005, 0.1607, 0.1806], ["O", "18f", 0.0538, 0.2764, 0.606], ["H", "18f", 0.0241, 0.5986, 0.6457], ["H", "18f", 0.0771, 0.8812, 0.7386]]}}, "notes_on_the_results": {"notes": ["Through its 6 O, each Lu shares corners with 6 Lu (Lu–O–Lu 132 to 134°).", "No moments survive from a start with parallel spins.", "The band gap is indirect, from the zone-boundary point k = (0, 1, 0.5) to Γ. The least direct gap lies at Γ. Here k is in the reciprocal axes of the conventional cell."]}, "run_times": {"relaxation_and_ground_state": ["The learned potential PET-MAD, first guess at the structure, which DFT may not use (28 atoms): 10 s on 4 vCPUs (AMD EPYC).", "r²SCAN single point (28 atoms, 32 k-points, spin-polarised): 27 s on 4 vCPUs (Intel Xeon).", "r²SCAN single point (28 atoms, 175 k-points): 4 s on 16 vCPUs (AMD EPYC).", "r²SCAN relaxation (28 atoms, 32 k-points, 6 steps): 3 s on 16 vCPUs (AMD EPYC).", "r²SCAN single point with band energies (28 atoms, 32 k-points, bands at 40 k-points): 10 s on 16 vCPUs (Intel Xeon).", "r²SCAN single point with band energies (28 atoms, 32 k-points, bands at 6 k-points): 13 s on 4 vCPUs (Intel Xeon).", "Together these used 7.9 vCPU-minutes."]}}